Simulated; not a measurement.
{"formula": "CsBi3Se5", "space_group": "Pnma", "property": "relaxed structure and ground state", "method": {"name": "r²SCAN+D3", "program": "dft", "in_general": "The crystal is relaxed with density functional theory in a plane-wave PAW code, using r²SCAN+D3, with spin. That is r²SCAN, a meta-GGA functional, with the D3(BJ) correction for dispersion forces. DFT starts from a learned potential's guess (PET-MAD or PET-OMat) where that lies near the starting structure, and from the starting structure too where the guess goes far. A few collinear magnetic orders are tried wherever a moment survives, and the relaxation keeps the starting symmetry unless such an order lowers it. All this is at 0 K, for perfectly ordered crystals, without zero-point energy, spin–orbit coupling or a Hubbard U. D3 adds an attraction between pairs of atoms, whose strength goes by their elements and their numbers of neighbours. It is used with Becke–Johnson damping and without its three-body term. D4 has one, but its pair terms differ too, since they depend on charges and have other fitted numbers. In the binding between layers, chains or molecules, that difference outweighed the triples in about half of 38 crystals that we compared. For some elements the pairs' strength can change abruptly with the number of neighbours, which put steps of up to 75 meV per atom in the energies of their measured crystals as we scaled the cells. Such steps turned up with Cr, Mn, Fe, Co, Ni, Ge, Mo, Tc, Ru, Pd, In, Sn, W, Re, Tl and Pb, though seldom with some of them.", "caveats": ["Spin–orbit coupling, which is left out, may narrow or close this gap. In our tests on 266 insulators with bismuth, pooled over methods from PBE and r²SCAN to hybrids and G₀W₀, it took 0.45 eV off the gap in the median, and up to 1.7."]}, "values": {"volume_Å3_per_atom": 32.41, "density_g_per_cm3": 6.57, "formation_energy_eV_per_atom": -0.683, "band_gap_eV": 1.27, "least_direct_gap_eV": 1.4, "magnetic_order": "none"}, "structure": {"cell": {"a": 22.625, "b": 4.151, "c": 12.422}, "sites": [["Cs", "4c", 0.2125, 0.25, 0.0109], ["Bi", "4c", 0.0251, 0.25, 0.1369], ["Bi", "4c", 0.1235, 0.25, 0.6967], ["Bi", "4c", 0.4255, 0.25, 0.9076], ["Se", "4c", 0.0621, 0.25, 0.9151], ["Se", "4c", 0.1555, 0.25, 0.4734], ["Se", "4c", 0.3009, 0.25, 0.2538], ["Se", "4c", 0.3874, 0.25, 0.6951], ["Se", "4c", 0.4807, 0.25, 0.1393]], "relaxed_in": "r²SCAN+D3", "starting_structure": "a measured one from the Crystallography Open Database", "before_relaxation": {"space_group": "Pnma", "cell": {"a": 22.74, "b": 4.171, "c": 12.472}, "sites": [["Cs", "4c", 0.212, 0.25, 0.0115], ["Bi", "4c", 0.0238, 0.25, 0.1366], ["Bi", "4c", 0.1237, 0.25, 0.6937], ["Bi", "4c", 0.4255, 0.25, 0.9062], ["Se", "4c", 0.0633, 0.25, 0.9154], ["Se", "4c", 0.1561, 0.25, 0.4714], ["Se", "4c", 0.3011, 0.25, 0.2526], ["Se", "4c", 0.388, 0.25, 0.6942], ["Se", "4c", 0.4808, 0.25, 0.139]]}}, "measured": ["Measured at an unlisted temperature: a = 22.740 Å, b = 4.171 Å and c = 12.472 Å (Kim et al., Chemical Communications, 2006; COD 7100873). The relaxed volume is 1.4% smaller. In the measured cell, the relaxed fractional coordinates put every atom within 0.04 Å of its measured place."], "notes_on_the_results": {"notes": ["Relaxed CsBi₃Se₅: space group Pnma, 36 atoms in the primitive cell, 32.41 Å³ per atom, 6.57 g/cm³", "Neighbours: Cs has 8 Se at 3.60 to 3.83 Å. Bi1 and Bi3 have 6 Se at 2.78 to 3.14 Å [BiSe₆ octahedron, uneven bonds, angles 84 to 94°]. Bi2 has 6 Se at 2.78 to 3.22 Å [BiSe₆ octahedron, uneven bonds, angles 80 to 97°]. Se1 has 4 Bi (1 at 2.88, 2 at 2.94 and 1 at 3.05 Å) and 1 Cs at 3.60 Å. Se2 and Se4 have 3 Bi at 2.78 to 2.96 Å and 2 Cs at 3.67 to 3.83 Å. Se3 has 2 Bi at 2.78 Å (97° apart) and 3 Cs (1 at 3.62 and 2 at 3.82 Å). Se5 has 6 Bi at 2.96 to 3.22 Å.", "Formation energy: −0.683 eV per atom, from bcc Cs (space group Im-3m), rhombohedral Bi (space group R-3m) and trigonal Se (space group P3_121).", "Magnetism: no moments survive from a start with parallel spins.", "Band gap (r²SCAN+D3): 1.27 eV, indirect, from a point near k = (0, 0.18, 0.24) to the zone-boundary point k = (0, 0, 0.5). At their nearest, the two edges' k-points lie 0.30 Å⁻¹ apart. The least direct gap is 1.40 eV, at the zone-boundary point k = (0.5, 0, 0.5). Spin–orbit coupling, which is left out, may narrow or close this gap. In our tests on 266 insulators with bismuth, pooled over methods from PBE and r²SCAN to hybrids and G₀W₀, it took 0.45 eV off the gap in the median, and up to 1.7. Here k is in the reciprocal axes of the conventional cell."]}, "run_times": {"this_calculation": ["The learned potential PET-MAD, first guess at the structure, which DFT may not use (36 atoms): 13 s on 4 vCPUs (AMD EPYC).", "r²SCAN+D3 single point, 2 runs (36 atoms): 24 s (42 k-points) and 36 s (10 k-points, spin-polarised) on 16 vCPUs.", "r²SCAN+D3 relaxation (36 atoms, 10 k-points, 6 steps): 29 s on 16 vCPUs (AMD EPYC).", "r²SCAN+D3 single point with band energies, 6 runs (36 atoms, 10 k-points): from 19 s (bands at 6 k-points) to 99 s (bands at 50 k-points) on 16 vCPUs, summing to 4.2 min.", "s-dftd3, D3 dispersion energies at several volumes (36 atoms): 2 s on 4 vCPUs (AMD EPYC).", "Together these used 92 vCPU-minutes."]}}